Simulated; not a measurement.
{"formula": "Mg2VPd8", "space_group": "C2/m", "property": "Bader charges", "method": {"name": "r²SCAN, with Bader's analysis of the density", "program": "our DFT code", "known_error": "In our tests on over 100 crystals, our DFT code's and VASP's mean charges of an element differed by 0.01 e in the median, and by about 0.3 e at most, in perchlorates, where our DFT code's match a calculation with all the electrons."}, "notes": ["Sites are numbered by element in the order of the structure's list, and are given only where an element's atoms differ by 0.05 e or more.", "A Bader charge is not an oxidation state: in a salt it's usually smaller, and in an alloy it also counts how the atoms share the space.", "Our own script averages the atoms' charges, and gives any maximum of the density on a bond between two like atoms of a non-metal or metalloid to those atoms.", "Electrons between the atoms, as in an electride, count as an atom's unless the density has a maximum there.", "The remaining notes are on the crystal's structure and ground state.", "r²SCAN can give a metal moments that are too large, or that the real one lacks, and can choose the wrong order."], "values": {"mean_charges_e": {"Mg": 1.59, "V": 1.28, "Pd": -0.56}, "charges_of_unlike_sites_e": {"Pd1": -0.64, "Pd2": -0.58, "Pd3": -0.64, "Pd4": -0.37}, "mean_basin_volumes_Å3": {"Mg": 5.5, "V": 10.3, "Pd": 18.1}}, "structure": {"cell": {"a": 13.982, "b": 3.996, "c": 6.185, "beta": 106.28}, "sites": [["Mg", "4i", 0.2779, 0, 0.3481], ["V", "2a", 0, 0, 0], ["Pd", "4i", 0.0938, 0, 0.4496], ["Pd", "4i", 0.1777, 0, 0.9132], ["Pd", "4i", 0.3622, 0, 0.8196], ["Pd", "4i", 0.4588, 0, 0.2725]], "relaxed_in": "r²SCAN", "starting_structure": "a calculated one from the Alexandria database"}, "ground_state": {"method": "r²SCAN", "program": "our DFT code", "energy_above_hull_meV_per_atom": 48, "magnetic_order": "antiferromagnetic"}, "run_times": {"this_property": ["Our DFT code, r²SCAN single point with Bader charges (22 atoms, 320 k-points, spin-polarised): 5.5 min on 16 vCPUs (AMD EPYC)."]}}